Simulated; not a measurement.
{"formula": "Na2GaCrO4", "space_group": "P2/m", "property": "orbital make-up of the electronic states", "method": {"name": "r²SCAN+U (U = 1 eV on Cr), with Löwdin's projections of the states", "program": "our DFT code", "known_error": "In our tests on eleven compounds of Cr to Ni, VASP's U, which acts on other orbitals than our DFT code's, gave the d states 1 to 9 points more of the valence edge, in one made the lowest empty state another band's, and moved the d states' centre up by up to 0.4 eV and the anion's p down by up to 0.6 in the five where those were compared, while another choice of orbitals often changes a share by 10 to 60% of itself."}, "notes": ["Our DFT code projects the states on free atoms' orbitals, made orthogonal by Löwdin's method, and our own script averages over energy, so counts and shares are approximate.", "A shell's centre is the mean energy of the middle 80% of its filled states, over all its element's atoms, and its marks are the means around their 10% and 90% points. Its count includes its share of the bonds, so a formally empty shell has one too.", "What a shell has below the lowest energy that is counted, as in the 2s bands of N, O and F, is left out, so its count can be short.", "Energies are from the valence-band top, and states are counted down to −12 eV, or −17 for Ga 4s. A shell may have gaps between its marks, so its centre is a mean and needn't be a level. Weight in a distant band can pull a mark far out, and the centre too.", "The U lowers the filled states of the shell that it acts on and raises the empty ones, so these figures depend on its size.", "The shares of the highest filled and the lowest empty state are means over any states that are degenerate with them. Those within 0.3 eV can differ, since a flatter band nearby can outweigh that state.", "The rest of the states lies in shells that aren't named, such as most elements' outer s, or in no orbital, as between the atoms. Most metals' empty p shells aren't projected on, so their neighbours' counts and shares take in part of that weight.", "The remaining notes are on the crystal's structure and ground state.", "In our tests on oxides, the gap in r²SCAN with a U missed measured ones by 0.5 eV on average, and was about as often too wide as too narrow.", "r²SCAN+U can choose the wrong magnetic order, or give one to a crystal that really has none."], "values": {"filled_shells": {"Ga 4s": {"electrons_per_atom": 0.5, "centre_eV": -5.95, "lower_mark_eV": -6.7, "upper_mark_eV": -2.8}, "Ga 4p": {"electrons_per_atom": 0.7, "centre_eV": -4.17, "lower_mark_eV": -5.1, "upper_mark_eV": -2.1}, "Cr 3d": {"electrons_per_atom": 4.1, "centre_eV": -1.83, "lower_mark_eV": -4.9, "upper_mark_eV": -0.1}, "O 2p": {"electrons_per_atom": 5.1, "centre_eV": -2.87, "lower_mark_eV": -5.1, "upper_mark_eV": -1.2}}, "shares_within_0.3_eV_of_the_valence_band_top_percent": {"Cr 3d": 62, "O 2p": 33, "Ga 4p": 1, "Ga 4s": 1, "the rest": 3}, "shares_within_0.3_eV_of_the_conduction_band_bottom_percent": {"Cr 3d": 70, "O 2p": 16, "Ga 4p": 2, "the rest": 12}, "shares_of_the_highest_filled_state_percent": {"Cr 3d": 60, "O 2p": 37, "the rest": 3}, "shares_of_the_lowest_empty_state_percent": {"Cr 3d": 73, "O 2p": 10, "Ga 4p": 3, "the rest": 14}}, "structure": {"cell": {"a": 5.177, "b": 2.974, "c": 5.572, "beta": 107.95}, "sites": [["Na", "1a", 0, 0, 0], ["Na", "1e", 0.5, 0.5, 0], ["Ga", "1f", 0, 0.5, 0.5], ["Cr", "1g", 0.5, 0, 0.5], ["O", "2m", 0.2323, 0, 0.6982], ["O", "2n", 0.2661, 0.5, 0.3015]], "relaxed_in": "r²SCAN+U (U = 1 eV on Cr)", "starting_structure": "a calculated one from the Alexandria database"}, "ground_state": {"method": "r²SCAN+U", "program": "our DFT code", "energy_above_hull_meV_per_atom": 10, "magnetic_order": "antiferromagnetic"}, "run_times": {"this_property": ["Our DFT code, r²SCAN+U single point with density of states (16 atoms, 5×5×5 k-mesh, 11×11×11 k-mesh for the density of states, spin-polarised): 55 s on 16 vCPUs (Intel Xeon)."]}}